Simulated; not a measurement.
{"formula": "Rh2Zn3", "space_group": "P4/m", "property": "plasma frequency and Fermi velocity", "method": {"name": "r²SCAN", "program": "The DFT code and BoltzTraP2 26.3.1", "known_error": "In our tests on 28 metals, its plasma frequencies missed the measured ones by 13% in the median and were mostly too high, most of all in the magnets Fe and FeSn, at 1.7 and 2.6 times the measured."}, "notes": ["BoltzTraP2 interpolated the bands from 536 irreducible k-points. The sums over the Fermi surface are at 300 K, without spin–orbit coupling. The plasma frequency is Drude's, unscreened. All electrons are taken to have one mean free path λ, which isn't calculated. Correlations that make electrons heavier are left out."], "structure": {"cell": {"a": 6.556, "c": 3.132}, "sites": [["Rh", "4j", 0.1991, 0.3786, 0], ["Zn", "1a", 0, 0, 0], ["Zn", "1d", 0.5, 0.5, 0.5], ["Zn", "4k", 0.1012, 0.6801, 0.5]], "relaxed_in": "r²SCAN", "starting_structure": "a calculated one from the Alexandria database"}, "values": {"plasma_frequency_eV": 4.38, "rms_fermi_velocity_1e5_m_per_s": 6.85, "resistivity_times_mean_free_path_1e-16_ohm_m2": 19.0, "lowest_plasma_frequency_eV": 4.35, "highest_plasma_frequency_eV": 4.44, "resistivity_times_mean_free_path_along_best_axis_1e-16_ohm_m2": 18.2, "resistivity_times_mean_free_path_along_worst_axis_1e-16_ohm_m2": 19.5}, "ground_state": {"method": "r²SCAN", "program": "dft", "energy_above_hull_meV_per_atom": 8, "magnetic_order": "none"}, "notes_on_the_results": {"notes": ["The plasma frequency is 4.35 eV in the ab plane and 4.44 along c, with a root mean square of 4.38. On their own k-mesh, these sums have 0.21 states per eV and atom at the Fermi level.", "The resistivity times λ is 19.5 × 10⁻¹⁶ Ω m² in the ab plane and 18.2 along c, with a harmonic mean of 19.0."]}, "run_times": {"this_property": ["r²SCAN single point with band energies (10 atoms, 324 k-points, bands at 77 k-points): 18 s on 4 vCPUs (AMD EPYC).", "r²SCAN single point with band energies, 4 runs (10 atoms, 324 k-points): from 13 s (bands at 208 k-points) to 20 s (bands at 536 k-points) on 16 vCPUs (AMD EPYC), summing to 61 s.", "BoltzTraP2, band interpolation and Boltzmann transport, 3 runs (10 atoms, 7 bands): from 6 s (77 irreducible k-points) to 12 s (536 irreducible k-points) on 4 vCPUs (AMD EPYC), summing to 29 s.", "Together these used 19 vCPU-minutes."]}}